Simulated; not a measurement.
{"material": "amorphous SiO₂/largely crystalline HfO₂ with an oxide layer of 75% Nb and 25% Sr", "family": "dipole layers between amorphous silica and largely crystalline hafnia", "design": {"dopant": "Sr", "codopant": "Nb", "share": 75}, "added_cations_1e14_per_cm2": {"Nb": 5.44, "Sr": 1.81}, "method": "Learned potentials made this structure. NEP89 quenched the two films, and PET-MAD relaxed them, and then, with every mass set to 25 u, melted the middle of the stack at 5000 K, held it at 3200 K for 4.5 ps, cooled it to 1400 K in 9 ps and then to 100 K, and relaxed it. r²SCAN at 500 eV (PAW, Γ point, dipole correction) then relaxed it for up to 12 steps, towards 0.12 eV/Å. Atoms tagged 0 stayed where the potentials put them, and those tagged 2 moved as one body. The undoped stacks' and crystalline oxides' values were calculated beforehand in the DFT code, with the same PAW files. A threshold shift is the vacuum step of a blank, which is the same stack with a layer of HfO₂, less this stack's.", "check_against_measurements": "This method missed its check: for six elements, differences between mean shifts were 0.32 V off, where 0.25 was allowed and predicting no change gives 0.44. That supports a large change's direction, and not its size. The other quantities are unchecked. No measured shift was compared for Nb. Measured with Sr alone, in other stacks: the most negative of five caps of unknown dose (Kirsch et al., Applied Physics Letters, 2008), whose shifts were 0.25 to 0.6 V in size (Sivasubramani et al., VLSI Symposium 2007).", "limits": "There is no silicon channel, gate metal or fixed charge, and the layer was put at the interface by hand. The potentials have no explicit long-range electrostatics. PET-MAD's energies favour large dipoles more than r²SCAN's do, so it probably exaggerates differences between layers. The slab's free faces can set its gap. The melt's height is fixed by an assumed volume for each oxide, which the added thickness mostly repeats.", "note": "This is one small glass. Its step scatters from glass to glass by 0.6 to 1.2 V, depending on the layer, so only the mean of many is a prediction. A state's shares are as the DFT code divides it among the atoms, and another division would give other shares.", "zero_of_the_shifts": "The blank only adds HfO₂ to HfO₂, which should shift nothing, yet its vacuum step lies 0.26 ± 0.05 V from that of the stack with no layer, for an unknown cause. So the zero of these shifts is unsure by about that much, and those from the blank were mostly more negative than the measured ones.", "threshold_shift_of_all_cells_V": {"mean": -0.516, "standard_error": 0.071, "cells": 128, "mean_from_the_stack_with_no_layer": -0.252}, "r2SCAN": {"vacuum_step_hafnia_less_silica_eV": -1.307, "slab_gap_eV": 3.498, "highest_filled_state_shares": {"O": 0.95, "Si": 0.03, "Hf": 0.0, "Nb": 0.01, "Sr": 0.0}, "lowest_empty_state_shares": {"O": 0.34, "Si": 0.0, "Hf": 0.07, "Nb": 0.59, "Sr": 0.0}, "threshold_shift_V": -0.252, "largest_force_left_eV_per_angstrom": 0.1, "dopants": {"Nb": {"effective_coordination_number": 4.59, "oxygen_bond_angstrom": 1.915, "share_of_its_oxygens_on_Si": 0.31, "share_of_its_oxygens_on_Hf": 0.46}, "Sr": {"effective_coordination_number": 5.46, "oxygen_bond_angstrom": 2.561, "share_of_its_oxygens_on_Si": 0.4, "share_of_its_oxygens_on_Hf": 0.3}}, "Si_O_Si_bridges": 42, "oxygens_on_one_Si": 12, "O_O_bonds": 0}, "structure_from_the_learned_potentials": {"cell_angstrom": [10.5, 10.5, 30.0], "elements": "O O Si O O O O Si Si O O Si O O O Si O O Si Si Si O O Si O O O Si O O Si Si O O O O O Si Si O O O Si Si O O Si O O Si O O O O O O O O O Si O Si Si O O O O Si Si O O Si O Hf O Hf O Hf Hf O O Hf Hf O O O O Hf O O O O O O O Hf O Hf O Hf O Hf O O Hf O O Hf O O O Hf O Hf O O O O O Hf O O O Hf O O O O Hf Hf O Hf Hf Hf O O O Hf O O O O O Hf Nb Nb O O O O Sr O O O Nb Nb O O O O Nb Sr O O O Nb O O O", "tags": "0111010001010011100100100000110011000100101011101110101000011010111101111122111211212222112221121111121221112222222211111211121212211212222112221111111111111111111111111", "positions_angstrom": [[2.293, 9.936, 7.361], [7.86, 0.482, 10.107], [5.45, 7.861, 11.966], [3.268, 4.783, 11.25], [10.026, 10.475, 7.566], [9.569, 8.5, 11.288], [7.614, 9.796, 6.258], [3.198, 8.731, 6.767], [0.568, 2.601, 8.834], [5.2, 0.352, 10.675], [9.346, 1.275, 5.47], [2.856, 9.469, 12.579], [1.461, 1.271, 8.842], [9.196, 4.045, 5.601], [5.116, 2.329, 12.321], [6.333, 6.133, 9.969], [6.979, 8.413, 12.162], [6.15, 9.936, 8.413], [1.002, 10.329, 8.261], [6.7, 2.602, 12.771], [3.392, 6.002, 7.643], [3.493, 7.612, 7.92], [6.482, 4.051, 13.46], [0.441, 7.893, 5.967], [5.853, 1.203, 6.452], [0.282, 7.858, 7.608], [1.754, 5.787, 7.71], [6.083, 5.442, 6.909], [7.853, 6.611, 10.45], [2.994, 0.559, 12.117], [0.398, 6.431, 8.419], [9.341, 2.633, 6.39], [5.898, 4.829, 10.784], [3.585, 2.446, 10.225], [2.081, 8.043, 5.695], [0.166, 2.857, 7.292], [4.703, 9.292, 6.285], [3.081, 3.968, 9.868], [6.062, 10.117, 6.797], [10.09, 9.16, 5.385], [2.342, 8.937, 16.724], [6.029, 2.026, 8.912], [3.086, 6.022, 16.573], [9.2, 10.286, 6.161], [0.841, 9.463, 9.599], [1.495, 3.783, 9.454], [1.897, 8.315, 15.296], [9.614, 5.577, 7.823], [9.494, 0.836, 12.17], [4.159, 1.41, 11.322], [9.805, 2.338, 9.867], [6.267, 6.156, 8.352], [2.017, 1.962, 17.082], [4.55, 5.86, 6.442], [2.574, 9.25, 14.15], [10.116, 6.56, 5.455], [7.469, 5.895, 6.135], [5.995, 3.833, 6.912], [8.076, 2.392, 7.37], [6.336, 0.559, 9.552], [4.342, 8.933, 12.318], [9.087, 5.544, 6.246], [8.782, 1.584, 10.871], [3.85, 4.76, 8.613], [1.719, 8.585, 11.799], [7.674, 6.817, 15.762], [5.342, 7.365, 10.434], [0.565, 8.337, 10.681], [6.465, 2.39, 7.395], [7.725, 2.643, 11.515], [0.577, 6.835, 9.975], [8.296, 7.576, 11.671], [1.168, 4.269, 19.108], [8.04, 0.959, 20.47], [4.61, 0.627, 22.605], [8.102, 1.889, 24.184], [8.447, 0.98, 16.278], [2.961, 8.447, 18.616], [6.286, 6.538, 17.179], [6.348, 3.04, 24.613], [6.335, 7.386, 20.84], [4.535, 6.062, 20.496], [9.848, 4.475, 23.082], [2.9, 4.76, 21.043], [4.609, 5.877, 22.6], [9.855, 0.599, 24.558], [1.099, 0.633, 22.601], [4.604, 7.137, 24.181], [8.249, 4.771, 19.076], [7.758, 7.409, 18.842], [9.858, 8.29, 24.611], [8.105, 8.605, 22.798], [4.607, 8.604, 22.793], [6.34, 9.998, 20.927], [6.371, 4.788, 20.85], [4.603, 1.889, 24.184], [6.238, 1.99, 20.7], [1.259, 5.821, 20.468], [0.246, 0.456, 15.179], [6.301, 3.521, 19.165], [10.484, 0.567, 18.507], [1.1, 1.89, 24.183], [7.921, 9.973, 18.988], [1.099, 3.357, 22.791], [1.101, 7.14, 24.178], [2.881, 10.131, 21.03], [6.475, 4.57, 17.33], [9.741, 3.445, 19.277], [6.359, 0.599, 24.556], [4.602, 3.351, 22.789], [2.851, 5.847, 24.543], [9.855, 9.727, 23.085], [8.098, 5.883, 22.601], [2.85, 4.47, 23.079], [8.099, 3.356, 22.793], [1.094, 5.88, 22.598], [9.48, 8.736, 17.094], [2.843, 4.424, 16.669], [2.825, 7.228, 20.388], [9.728, 8.82, 19.116], [1.23, 9.176, 19.301], [2.852, 8.287, 24.609], [2.533, 1.864, 19.92], [4.462, 0.895, 20.358], [9.929, 1.965, 20.639], [6.353, 5.848, 24.557], [9.884, 4.758, 20.982], [6.352, 8.289, 24.615], [2.982, 3.32, 18.439], [6.358, 9.723, 23.087], [8.11, 0.632, 22.602], [1.096, 0.509, 20.459], [8.146, 6.132, 20.486], [6.351, 4.474, 23.084], [7.993, 2.298, 18.933], [9.85, 3.041, 24.611], [2.852, 0.598, 24.552], [8.104, 7.137, 24.185], [2.851, 3.039, 24.609], [4.729, 2.191, 18.677], [9.733, 9.906, 20.907], [1.104, 8.607, 22.787], [9.849, 5.849, 24.553], [2.855, 9.723, 23.084], [4.764, 4.787, 12.562], [0.29, 1.381, 16.877], [2.456, 6.613, 17.951], [4.597, 9.785, 19.058], [4.6, 6.461, 16.253], [2.264, 6.685, 15.302], [8.013, 3.782, 15.63], [0.329, 8.182, 14.839], [9.776, 2.662, 14.257], [6.428, 8.864, 17.155], [9.281, 7.094, 14.774], [9.212, 0.957, 14.065], [5.156, 6.585, 12.954], [8.821, 6.75, 12.984], [10.033, 3.072, 17.186], [4.457, 4.666, 19.048], [6.307, 8.742, 19.434], [1.425, 4.062, 14.7], [8.349, 9.404, 14.636], [3.618, 4.277, 13.82], [7.306, 1.57, 13.872], [8.002, 9.658, 16.438], [10.042, 7.102, 20.097], [5.001, 7.32, 18.769], [9.954, 5.487, 15.169]]}, "structure_after_r2SCAN": {"cell_angstrom": [10.5, 10.5, 30.0], "elements": "O O Si O O O O Si Si O O Si O O O Si O O Si Si Si O O Si O O O Si O O Si Si O O O O O Si Si O O O Si Si O O Si O O Si O O O O O O O O O Si O Si Si O O O O Si Si O O Si O Hf O Hf O Hf Hf O O Hf Hf O O O O Hf O O O O O O O Hf O Hf O Hf O Hf O O Hf O O Hf O O O Hf O Hf O O O O O Hf O O O Hf O O O O Hf Hf O Hf Hf Hf O O O Hf O O O O O Hf Nb Nb O O O O Sr O O O Nb Nb O O O O Nb Sr O O O Nb O O O", "tags": "0111010001010011100100100000110011000100101011101110101000011010111101111122111211212222112221121111121221112222222211111211121212211212222112221111111111111111111111111", "positions_angstrom": [[2.293, 9.936, 7.361], [7.875, 0.513, 10.101], [5.373, 7.964, 11.901], [3.196, 4.801, 11.232], [10.026, 10.475, 7.566], [9.504, 8.568, 11.199], [7.614, 9.796, 6.258], [3.198, 8.731, 6.767], [0.568, 2.601, 8.834], [5.223, 0.388, 10.681], [9.346, 1.275, 5.47], [2.762, 9.58, 12.496], [1.461, 1.271, 8.842], [9.196, 4.045, 5.601], [5.032, 2.407, 12.277], [6.277, 6.186, 9.966], [6.885, 8.578, 12.05], [6.15, 9.936, 8.413], [1.002, 10.329, 8.261], [6.617, 2.706, 12.694], [3.392, 6.002, 7.643], [3.493, 7.612, 7.92], [6.402, 4.155, 13.383], [0.441, 7.893, 5.967], [5.853, 1.203, 6.452], [0.282, 7.858, 7.608], [1.754, 5.787, 7.71], [6.083, 5.442, 6.909], [7.78, 6.667, 10.475], [2.924, 0.623, 11.937], [0.398, 6.431, 8.419], [9.341, 2.633, 6.39], [5.814, 4.888, 10.767], [3.603, 2.477, 10.126], [2.081, 8.043, 5.695], [0.166, 2.857, 7.292], [4.703, 9.292, 6.285], [3.061, 3.986, 9.848], [6.062, 10.117, 6.797], [10.09, 9.16, 5.385], [2.147, 9.372, 16.642], [6.029, 2.026, 8.912], [2.921, 6.481, 16.519], [9.2, 10.286, 6.161], [0.864, 9.456, 9.585], [1.478, 3.796, 9.448], [1.717, 8.715, 15.229], [9.614, 5.577, 7.823], [9.478, 1.022, 12.183], [4.145, 1.459, 11.242], [9.788, 2.386, 9.85], [6.267, 6.156, 8.352], [1.767, 2.476, 17.014], [4.55, 5.86, 6.442], [2.44, 9.582, 14.065], [10.116, 6.56, 5.455], [7.469, 5.895, 6.135], [5.995, 3.833, 6.912], [8.076, 2.392, 7.37], [6.35, 0.566, 9.548], [4.232, 8.99, 12.285], [9.087, 5.544, 6.246], [8.747, 1.666, 10.853], [3.85, 4.76, 8.613], [1.635, 8.607, 11.811], [7.496, 7.244, 15.761], [5.269, 7.426, 10.38], [0.515, 8.352, 10.661], [6.465, 2.39, 7.395], [7.642, 2.717, 11.435], [0.548, 6.839, 9.98], [8.206, 7.706, 11.636], [0.934, 4.78, 19.043], [7.814, 1.47, 20.404], [4.37, 1.182, 22.55], [7.862, 2.444, 24.129], [8.294, 1.365, 16.246], [2.746, 8.933, 18.544], [6.107, 6.972, 17.162], [6.108, 3.595, 24.558], [6.09, 7.932, 20.804], [4.298, 6.576, 20.438], [9.608, 5.03, 23.027], [2.663, 5.28, 20.984], [4.369, 6.432, 22.544], [9.614, 1.154, 24.503], [0.858, 1.188, 22.546], [4.364, 7.692, 24.126], [8.014, 5.288, 19.009], [7.516, 7.884, 18.813], [9.617, 8.845, 24.556], [7.865, 9.16, 22.743], [4.366, 9.159, 22.738], [6.101, 10.537, 20.854], [6.137, 5.324, 20.785], [4.362, 2.444, 24.129], [5.999, 2.514, 20.651], [1.021, 6.325, 20.413], [0.1, 0.732, 15.227], [6.054, 4.01, 19.116], [10.27, 1.071, 18.451], [0.859, 2.445, 24.128], [7.706, 10.458, 18.921], [0.858, 3.912, 22.736], [0.861, 7.695, 24.123], [2.653, 10.655, 20.976], [6.254, 5.0, 17.261], [9.501, 3.961, 19.206], [6.118, 1.154, 24.501], [4.361, 3.906, 22.734], [2.611, 6.402, 24.488], [9.614, 10.282, 23.03], [7.857, 6.438, 22.546], [2.61, 5.025, 23.024], [7.859, 3.911, 22.738], [0.853, 6.435, 22.543], [9.276, 9.122, 17.083], [2.674, 4.887, 16.608], [2.582, 7.732, 20.303], [9.533, 9.317, 19.088], [1.02, 9.686, 19.238], [2.612, 8.842, 24.554], [2.294, 2.371, 19.852], [4.233, 1.396, 20.297], [9.702, 2.483, 20.568], [6.112, 6.402, 24.502], [9.641, 5.274, 20.924], [6.112, 8.844, 24.56], [2.747, 3.824, 18.388], [6.117, 10.278, 23.032], [7.87, 1.187, 22.547], [0.871, 1.03, 20.406], [7.914, 6.629, 20.433], [6.11, 5.029, 23.028], [7.751, 2.799, 18.88], [9.609, 3.596, 24.556], [2.612, 1.153, 24.496], [7.863, 7.692, 24.13], [2.61, 3.594, 24.554], [4.488, 2.683, 18.624], [9.499, 10.436, 20.85], [0.864, 9.162, 22.732], [9.608, 6.404, 24.498], [2.615, 10.278, 23.029], [4.686, 4.896, 12.542], [0.054, 1.857, 16.812], [2.272, 7.087, 17.878], [4.366, 10.282, 18.994], [4.436, 6.922, 16.215], [2.11, 7.096, 15.225], [7.812, 4.105, 15.606], [0.152, 8.565, 14.791], [9.66, 2.937, 14.321], [6.21, 9.321, 17.129], [9.116, 7.455, 14.785], [9.133, 1.208, 14.057], [5.142, 6.691, 12.903], [8.685, 6.971, 13.014], [9.769, 3.541, 17.156], [4.227, 5.166, 18.996], [6.08, 9.247, 19.372], [1.284, 4.474, 14.657], [8.206, 9.732, 14.632], [3.536, 4.474, 13.826], [7.221, 1.707, 13.81], [7.81, 10.052, 16.418], [9.82, 7.61, 20.06], [4.779, 7.803, 18.719], [9.806, 5.879, 15.242]]}, "run_times": ["melt and quench of 2 cells with the learned potential PET-MAD, 64 runs (169 atoms): 2,205 to 4,944 s each on 4 vCPUs (AMD EPYC, Intel Xeon).", "r²SCAN relaxation, 128 runs (169 atoms): 111 to 1,099 s each on 16 vCPUs (AMD EPYC, Intel Xeon).", "HSE06 single point, 4 runs (169 atoms): 455 to 618 s each on 16 vCPUs (AMD EPYC)."]}